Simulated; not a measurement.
{"formula": "TaWB2", "space_group": "Pmc2_1", "property": "electric field gradients and quadrupole couplings", "method": {"name": "r²SCAN", "program": "dft", "known_error": "In our tests on 74 crystals, 83 quadrupole couplings of various elements lay typically 10% from the measured ones, and within 25% four times in five, though small ones can be far off."}, "notes": ["The gradients are for atoms at rest. Vzz is the tensor's principal value of largest size. A coupling is the size of eQVzz/h, for the isotope's tabulated quadrupole moment Q (Stone, IAEA, INDC(NDS)-0833, 2021). A site's number counts its element's sites in the structure's order.", "Spin–orbit coupling is left out, which can move the gradients at and beside Ta and W. In our tests it moved some heavy elements' by next to nothing, and Bi's in Bi₂Se₃ by over half.", "We haven't compared a gradient at W with measurement, so the known error doesn't cover it."], "caution": "Some of these results are doubtful; see the notes after them.", "structure": {"cell": {"a": 3.128, "b": 4.584, "c": 6.01}, "sites": [["Ta", "2a", 0, 0.1287, 0], ["W", "2b", 0.5, 0.3684, 0.3508], ["B", "2a", 0, 0.3578, 0.6402], ["B", "2b", 0.5, 0.1522, 0.7079]], "relaxed_in": "r²SCAN", "starting_structure": "a calculated one from the Alexandria database"}, "values": {"sites": {"Ta": {"Vzz_1e21_V_per_m2": -2.66, "asymmetry": 0.62, "isotope": "181Ta", "quadrupole_coupling_size_MHz": 204, "highest_NQR_line_MHz": 41.9}, "W": {"Vzz_1e21_V_per_m2": -4.26, "asymmetry": 0.91}, "B1": {"Vzz_1e21_V_per_m2": 0.28, "asymmetry": 0.35, "Vzz_axis": "along a", "isotope": "11B", "quadrupole_coupling_size_MHz": 0.274, "highest_NQR_line_MHz": 0.14}, "B2": {"Vzz_1e21_V_per_m2": -0.34, "asymmetry": 0.45, "Vzz_axis": "at 85° to its shortest bond (to B)", "isotope": "11B", "quadrupole_coupling_size_MHz": 0.335, "highest_NQR_line_MHz": 0.173}}}, "ground_state": {"method": "r²SCAN", "program": "dft", "energy_above_hull_meV_per_atom": 8, "magnetic_order": "none"}, "notes_on_the_results": {"notes": ["By Löwdin's projections, B1's p orbital along the axis of Vzz holds 0.83 electrons, and the two across it 0.93 each on average; B2's p orbital along the axis of Vzz holds 0.95 electrons, and the two across it 0.87 each on average. These counts move charge from anions to cations, so they compare only between sites with like neighbours, and to about 0.03 electron. In our tests an imbalance of under 0.2 electron followed the gradient poorly.", "At Ta and W, a coarser mesh of k-points may change the gradient by up to a quarter, or by 0.04 × 10²¹ V/m² where it is small.", "Where the asymmetry is near 1, Vzz's sign and axis say little.", "The remaining notes are on the crystal's structure and ground state.", "The crystal lies 8 meV per atom above another structure of this formula, one built by analogy with a form of TaMoB₂, in space group Amm2."]}, "run_times": {"this_property": ["r²SCAN single point with electric field gradients, 2 runs (8 atoms): 11 s (2,100 k-points) and 19 s (4,446 k-points) on 16 vCPUs (AMD EPYC).", "r²SCAN single point (8 atoms, 1,008 k-points): 31 s on 4 vCPUs (AMD EPYC).", "Together these used 10 vCPU-minutes."]}}